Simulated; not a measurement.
{"formula": "La8IrGa2", "space_group": "C2/m", "property": "relaxed structure and formation energy", "method": {"name": "r²SCAN", "program": "dft", "known_error": "On alloys and other crystals with few anions or none in our tests, it missed measured formation enthalpies by 0.05 eV per atom and volumes by 1.5% on average. Its competing phases and elements may have used any of our builds. Put on one zero, their energies agreed within 0.13 meV per atom in nine of ten, but about one magnetic run in fifty ended in another state."}, "notes": ["The values with spin–orbit coupling rest on a further run, with no atom moved. All the others leave it out.", "The hull is built from a list of measured and predicted phases of these elements, in the same method. Most of those were relaxed by a learned potential and then loosely by DFT, which in a few left the potential's cell as it was.", "In our tests the cohesive energies of 22 transition metals missed by 0.4 eV per atom on average, and a compound carries its elements' errors in proportion.", "The states at the Fermi level are averaged over about 0.1 eV.", "A label such as La1 counts that element's sites, in the structure's order.", "The formation energy is relative to double hcp La, fcc Ir and α-Ga.", "Our list of phases has no other structure of this formula, so none was compared."], "values": {"formation_energy_eV_per_atom": -0.431, "energy_above_hull_meV_per_atom": 38, "cohesive_energy_eV_per_atom": 4.45, "band_gap_eV": 0.0, "states_at_fermi_level_per_eV_per_atom": 0.83, "unenhanced_sommerfeld_coefficient_mJ_per_K2_per_mol_of_atoms": 1.96, "density_g_per_cm3": 7.18, "volume_Å3_per_atom": 30.34, "magnetic_order": "none", "formation_energy_with_spin_orbit_eV_per_atom": -0.426, "band_gap_with_spin_orbit_eV": 0.0, "states_at_fermi_level_with_spin_orbit_per_eV_per_atom": 0.84, "dimensions_of_bonding": 3, "is_polar": false, "nearest_neighbours_Å": {"La–Ir": 3.02, "La–Ga": 3.19}, "neighbours": {"La1": "1 Ir at 3.03 Å, 2 Ga at 3.44 Å and 8 La at 3.45 to 3.85 Å", "La2": "1 Ir at 3.10 Å, 3 Ga (2 at 3.19 and 1 at 3.36 Å) and 7 La at 3.39 to 3.80 Å", "La3": "4 Ga (1 at 3.20, 2 at 3.30 and 1 at 3.81 Å) and 8 La at 3.39 to 3.88 Å", "La4": "2 Ir at 3.02 Å, 6 La at 3.11 to 3.95 Å and 1 Ga at 3.31 Å", "Ir": "8 La (4 at 3.02, 2 at 3.03 and 2 at 3.10 Å) [cube]", "Ga": "10 La at 3.19 to 3.81 Å"}, "lowest_mixture_of_other_formulas": [{"formula": "La3Ga", "space_group": "P2_1/c", "share_of_atoms": 0.591, "formation_energy_eV_per_atom": -0.38, "structure_is_from": "our own calculations"}, {"formula": "La5Ir2", "space_group": "C2/c", "share_of_atoms": 0.318, "formation_energy_eV_per_atom": -0.608, "structure_is_from": "the Materials Project"}, {"formula": "La5Ga3", "space_group": "P4/ncc", "share_of_atoms": 0.091, "formation_energy_eV_per_atom": -0.557, "structure_is_from": "the Materials Project"}], "energy_above_that_mixture_meV_per_atom": 38}, "structure": {"cell": {"a": 19.383, "b": 5.178, "c": 6.898, "beta": 105.43}, "sites": [["La", "4i", 0.0899, 0, 0.4325], ["La", "4i", 0.1557, 0, 0.9597], ["La", "4i", 0.2854, 0, 0.7126], ["La", "4i", 0.4804, 0, 0.2042], ["Ir", "2a", 0, 0, 0], ["Ga", "4i", 0.3193, 0, 0.2828]], "relaxed_in": "r²SCAN", "before_relaxation": {"source": "a calculated one from the Alexandria database", "space_group": "C2/m", "cell": {"a": 19.247, "b": 5.182, "c": 6.944, "beta": 104.76}, "sites": [["La", "4i", 0.091, 0, 0.4377], ["La", "4i", 0.1553, 0, 0.9637], ["La", "4i", 0.2878, 0, 0.7065], ["La", "4i", 0.4795, 0, 0.2073], ["Ir", "2a", 0, 0, 0], ["Ga", "4i", 0.3173, 0, 0.2762]]}}, "notes_on_the_results": {"notes": ["DFT reaches this structure both by itself and after a learned potential has taken the relaxation's first steps. No distortion of lower symmetry was looked for, except any that an order of spins or orbitals brings, so the crystal may be unstable against one.", "No lower state came from starting with parallel or opposed spins."]}, "run_times": {"relaxation_and_ground_state": ["The learned potential PET-MAD, first guess at the structure, which DFT may not use (11 atoms): 16 s on 4 vCPUs (AMD EPYC).", "r²SCAN single point, 3 runs (11 atoms): from 19 s (120 k-points, light settings) to 54 s (36 k-points, spin-polarised) on 4 vCPUs (AMD EPYC), summing to 2.1 min.", "r²SCAN single point, 20 runs (11 atoms): from 15 s to 30 s (both of those: 120 k-points, spin-polarised, light settings) on 16 vCPUs (AMD EPYC), summing to 7.4 min.", "r²SCAN relaxation, 4 runs (11 atoms): from 15 s (48 k-points, 5 steps) to 2.5 min (135 k-points, spin-polarised, 16 steps) on 16 vCPUs (AMD EPYC), summing to 5.3 min.", "r²SCAN single point with band energies (11 atoms, 144 k-points, bands at 225 k-points): 26 s on 16 vCPUs (AMD EPYC).", "r²SCAN single point with density of states (11 atoms, 72 k-points, 576-point k-mesh for the density of states): 15 s on 16 vCPUs (AMD EPYC).", "r²SCAN+SOC single point with density of states (11 atoms, 72 k-points, 576-point k-mesh for the density of states): 77 s on 16 vCPUs (AMD EPYC).", "Together these used 4.1 vCPU-hours."]}}